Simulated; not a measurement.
{"material": "amorphous SiO₂/largely crystalline HfO₂ with an oxide layer of 75% Ta and 25% Sn", "family": "dipole layers between amorphous silica and largely crystalline hafnia", "design": {"dopant": "Ta", "codopant": "Sn", "share": 25}, "added_cations_1e14_per_cm2": {"Sn": 1.81, "Ta": 5.44}, "method": "Learned potentials made this structure. NEP89 quenched the two films, and PET-MAD relaxed them, and then, with every mass set to 25 u, melted the middle of the stack at 5000 K, held it at 3200 K for 4.5 ps, cooled it to 1400 K in 9 ps and then to 100 K, and relaxed it. r²SCAN at 500 eV (PAW, Γ point, dipole correction) then relaxed it for up to 12 steps, towards 0.12 eV/Å. Atoms tagged 0 stayed where the potentials put them, and those tagged 2 moved as one body. The undoped stacks' and crystalline oxides' values were calculated beforehand in the DFT code, with the same PAW files. A threshold shift is the vacuum step of a blank, which is the same stack with a layer of HfO₂, less this stack's.", "check_against_measurements": "This method missed its check: for six elements, differences between mean shifts were 0.32 V off, where 0.25 was allowed and predicting no change gives 0.44. That supports a large change's direction, and not its size. The other quantities are unchecked. No measured shift was compared for Sn.", "limits": "There is no silicon channel, gate metal or fixed charge, and the layer was put at the interface by hand. The potentials have no explicit long-range electrostatics. PET-MAD's energies favour large dipoles more than r²SCAN's do, so it probably exaggerates differences between layers. The slab's free faces can set its gap. The melt's height is fixed by an assumed volume for each oxide, which the added thickness mostly repeats.", "note": "This is one small glass. Its step scatters from glass to glass by 0.6 to 1.2 V, depending on the layer, so only the mean of many is a prediction. A state's shares are as the DFT code divides it among the atoms, and another division would give other shares.", "zero_of_the_shifts": "The blank only adds HfO₂ to HfO₂, which should shift nothing, yet its vacuum step lies 0.26 ± 0.05 V from that of the stack with no layer, for an unknown cause. So the zero of these shifts is unsure by about that much, and those from the blank were mostly more negative than the measured ones. This layer's mean shift is negative from the blank and positive from the stack with no layer, so the calculation doesn't show which way it moves a threshold.", "threshold_shift_of_all_cells_V": {"mean": -0.155, "standard_error": 0.073, "cells": 118, "mean_from_the_stack_with_no_layer": 0.145}, "r2SCAN": {"vacuum_step_hafnia_less_silica_eV": -1.089, "slab_gap_eV": 3.253, "highest_filled_state_shares": {"O": 0.93, "Si": 0.0, "Hf": 0.07, "Ta": 0.0, "Sn": 0.0}, "lowest_empty_state_shares": {"O": 0.52, "Si": 0.05, "Hf": 0.02, "Ta": 0.07, "Sn": 0.34}, "threshold_shift_V": -0.733, "largest_force_left_eV_per_angstrom": 0.114, "dopants": {"Sn": {"effective_coordination_number": 4.65, "oxygen_bond_angstrom": 2.013, "share_of_its_oxygens_on_Si": 0.5, "share_of_its_oxygens_on_Hf": 0.1}, "Ta": {"effective_coordination_number": 4.45, "oxygen_bond_angstrom": 1.911, "share_of_its_oxygens_on_Si": 0.12, "share_of_its_oxygens_on_Hf": 0.54}}, "Si_O_Si_bridges": 44, "oxygens_on_one_Si": 8, "O_O_bonds": 0}, "structure_from_the_learned_potentials": {"cell_angstrom": [10.5, 10.5, 29.0], "elements": "O O Si O O O O O O Si Si Si Si O O Si O Si O O O Si Si O O Si O O Si O O O O Si O Si Si O O Si O O O O O O O O Si O O O Si O O O O Si Si Si Si O Si Si O O O O O Si O O Hf O O Hf O Hf Hf O O O Hf Hf O O Hf O Hf O Hf O O O Hf O Hf O O O O O Hf O O O O O O O O O O O O O O O O Hf O O Hf Hf O O O Hf O O Hf Hf O O O Hf O O Hf Hf O Hf Hf Hf O Ta O O Ta O Ta Sn O O Ta O O O O O Ta O O O Ta Sn O O O O O", "tags": "110010010100100011101110111010101001111001101001011001010110000100111010212121212121211122222212111112212222111211112111111211222211222212212122111111111111111111111111111", "positions_angstrom": [[9.0, 7.885, 11.512], [4.563, 8.492, 9.682], [0.344, 5.976, 5.939], [9.718, 9.804, 5.128], [3.44, 4.372, 9.787], [4.152, 6.838, 7.626], [7.251, 0.693, 5.012], [8.388, 6.028, 18.56], [0.529, 8.757, 7.246], [6.932, 0.34, 10.998], [0.458, 9.596, 8.618], [3.5, 6.407, 6.199], [0.783, 7.352, 13.605], [6.832, 5.11, 6.489], [0.654, 3.058, 7.67], [5.507, 4.121, 6.357], [6.936, 10.459, 9.447], [9.451, 9.373, 11.081], [7.942, 5.649, 8.9], [6.113, 8.684, 7.631], [1.794, 2.195, 9.843], [4.912, 3.715, 9.427], [7.574, 5.035, 10.354], [4.323, 5.068, 5.742], [1.352, 7.541, 12.098], [1.682, 8.927, 11.263], [1.675, 6.277, 14.405], [5.189, 3.599, 7.865], [0.498, 2.061, 8.945], [5.562, 2.706, 5.485], [5.645, 10.082, 11.616], [8.28, 10.356, 7.215], [2.903, 9.578, 15.679], [6.818, 10.139, 7.898], [4.544, 0.043, 5.095], [8.863, 2.479, 11.174], [3.016, 2.945, 10.504], [7.858, 3.492, 17.801], [9.583, 9.355, 9.47], [5.759, 1.071, 5.649], [3.595, 9.379, 7.246], [5.05, 7.498, 12.163], [4.488, 2.276, 10.138], [9.48, 6.137, 6.868], [2.605, 3.029, 12.027], [8.721, 3.647, 7.219], [3.735, 7.748, 5.237], [1.6, 8.944, 9.627], [0.486, 8.895, 5.612], [9.724, 6.703, 13.6], [7.471, 5.936, 11.723], [1.92, 6.02, 6.416], [4.563, 8.34, 8.05], [7.326, 7.162, 13.862], [1.916, 9.595, 5.167], [6.1, 4.422, 10.232], [0.292, 7.362, 5.042], [4.65, 8.797, 11.298], [2.996, 3.67, 13.443], [8.717, 0.44, 5.744], [3.476, 9.358, 5.618], [0.119, 4.393, 5.46], [10.071, 3.192, 6.454], [8.379, 6.938, 12.639], [9.642, 1.796, 5.742], [0.574, 0.648, 8.242], [3.159, 9.372, 11.701], [0.388, 9.846, 11.7], [4.058, 2.652, 14.15], [8.234, 5.179, 7.356], [7.304, 1.925, 11.192], [5.866, 0.78, 7.245], [6.64, 6.04, 22.462], [5.751, 10.11, 15.636], [4.891, 7.154, 22.171], [6.636, 7.042, 18.598], [6.638, 4.668, 23.934], [4.831, 4.453, 19.878], [1.392, 3.377, 23.562], [10.279, 5.769, 20.271], [3.142, 4.668, 23.932], [8.343, 1.803, 15.101], [8.391, 8.627, 23.558], [10.262, 6.895, 18.566], [1.393, 9.882, 21.975], [1.654, 0.023, 17.942], [8.365, 4.416, 19.849], [7.872, 0.432, 17.84], [3.14, 6.04, 22.459], [3.14, 9.918, 23.934], [10.141, 0.794, 22.458], [10.141, 4.67, 23.934], [3.141, 2.227, 23.988], [6.641, 7.477, 23.986], [1.405, 9.752, 19.86], [1.392, 4.632, 21.978], [8.74, 7.541, 15.721], [2.789, 7.194, 16.722], [3.308, 4.535, 16.174], [9.921, 3.275, 19.99], [4.93, 5.916, 18.407], [8.389, 4.632, 21.979], [8.391, 3.376, 23.561], [10.192, 0.384, 20.288], [10.141, 2.229, 23.986], [3.14, 7.476, 23.984], [4.891, 1.905, 22.171], [10.141, 7.48, 23.986], [8.407, 9.511, 15.01], [1.411, 2.854, 18.287], [7.363, 8.083, 17.02], [8.389, 9.882, 21.974], [6.679, 8.637, 19.803], [1.57, 3.594, 14.275], [4.735, 8.436, 18.004], [3.164, 3.232, 20.106], [8.39, 7.156, 22.17], [9.489, 8.415, 19.606], [6.679, 0.651, 20.287], [3.015, 1.823, 18.542], [3.348, 8.557, 20.158], [6.594, 3.289, 20.038], [6.454, 1.966, 18.532], [6.64, 0.791, 22.461], [6.59, 5.815, 20.357], [3.18, 5.77, 20.357], [10.14, 9.92, 23.927], [1.392, 8.627, 23.558], [4.89, 9.878, 21.977], [1.392, 1.908, 22.171], [8.425, 9.989, 19.825], [1.245, 4.111, 19.829], [4.892, 4.63, 21.976], [6.642, 2.227, 23.987], [6.641, 9.918, 23.933], [4.891, 8.624, 23.56], [1.389, 8.032, 18.857], [8.39, 1.908, 22.17], [3.14, 0.791, 22.462], [3.176, 7.055, 18.827], [1.39, 7.157, 22.169], [4.948, 9.749, 19.856], [10.14, 6.042, 22.462], [4.892, 3.376, 23.56], [9.671, 1.96, 9.858], [7.732, 3.897, 15.91], [1.555, 5.54, 18.27], [10.103, 8.834, 16.927], [1.014, 9.834, 16.17], [0.661, 8.652, 14.551], [7.532, 0.309, 15.925], [10.358, 2.477, 14.329], [6.259, 2.176, 16.326], [2.998, 0.547, 20.249], [4.505, 8.792, 16.13], [7.859, 5.713, 16.075], [6.06, 4.384, 14.87], [4.898, 0.619, 18.424], [3.807, 5.07, 13.213], [9.731, 2.242, 12.498], [4.486, 3.011, 15.942], [4.771, 3.19, 18.14], [3.357, 1.724, 16.504], [8.742, 4.05, 10.826], [1.813, 5.724, 16.206], [5.444, 6.138, 13.632], [4.871, 7.347, 15.094], [10.433, 6.373, 16.498], [9.476, 4.006, 15.17], [8.283, 10.262, 11.692], [0.46, 0.886, 15.365]]}, "structure_after_r2SCAN": {"cell_angstrom": [10.5, 10.5, 29.0], "elements": "O O Si O O O O O O Si Si Si Si O O Si O Si O O O Si Si O O Si O O Si O O O O Si O Si Si O O Si O O O O O O O O Si O O O Si O O O O Si Si Si Si O Si Si O O O O O Si O O Hf O O Hf O Hf Hf O O O Hf Hf O O Hf O Hf O Hf O O O Hf O Hf O O O O O Hf O O O O O O O O O O O O O O O O Hf O O Hf Hf O O O Hf O O Hf Hf O O O Hf O O Hf Hf O Hf Hf Hf O Ta O O Ta O Ta Sn O O Ta O O O O O Ta O O O Ta Sn O O O O O", "tags": "110010010100100011101110111010101001111001101001011001010110000100111010212121212121211122222212111112212222111211112111111211222211222212212122111111111111111111111111111", "positions_angstrom": [[8.91, 8.074, 11.462], [4.52, 8.595, 9.657], [0.344, 5.976, 5.939], [9.718, 9.804, 5.128], [3.349, 4.492, 9.607], [4.152, 6.838, 7.626], [7.251, 0.693, 5.012], [8.207, 6.396, 18.414], [0.529, 8.757, 7.246], [6.888, 0.469, 10.955], [0.458, 9.596, 8.618], [3.5, 6.407, 6.199], [0.64, 7.682, 13.606], [6.832, 5.11, 6.489], [0.654, 3.058, 7.67], [5.507, 4.121, 6.357], [6.929, 10.466, 9.442], [9.406, 9.54, 11.03], [7.915, 5.73, 8.861], [6.113, 8.684, 7.631], [1.794, 2.215, 9.848], [4.859, 3.857, 9.404], [7.514, 5.178, 10.333], [4.323, 5.068, 5.742], [1.25, 7.746, 12.107], [1.634, 9.083, 11.245], [1.511, 6.618, 14.431], [5.189, 3.599, 7.865], [0.501, 2.064, 8.944], [5.562, 2.706, 5.485], [5.586, 10.254, 11.581], [8.28, 10.356, 7.215], [2.776, 10.117, 15.497], [6.818, 10.139, 7.898], [4.544, 0.043, 5.095], [8.798, 2.596, 11.096], [2.932, 3.137, 10.454], [7.802, 3.882, 17.688], [9.558, 9.415, 9.43], [5.759, 1.071, 5.649], [3.595, 9.379, 7.246], [4.998, 7.681, 12.088], [4.436, 2.485, 10.232], [9.48, 6.137, 6.868], [2.433, 3.441, 11.919], [8.721, 3.647, 7.219], [3.735, 7.748, 5.237], [1.589, 8.965, 9.622], [0.486, 8.895, 5.612], [9.577, 7.061, 13.624], [7.47, 6.08, 11.7], [1.92, 6.02, 6.416], [4.563, 8.34, 8.05], [7.178, 7.495, 13.775], [1.916, 9.595, 5.167], [6.006, 4.645, 10.199], [0.292, 7.362, 5.042], [4.588, 8.98, 11.247], [2.789, 4.057, 13.355], [8.717, 0.44, 5.744], [3.476, 9.358, 5.618], [0.119, 4.393, 5.46], [10.071, 3.192, 6.454], [8.257, 7.172, 12.6], [9.642, 1.796, 5.742], [0.574, 0.648, 8.242], [3.107, 9.549, 11.67], [0.351, 10.042, 11.608], [3.876, 3.075, 14.081], [8.234, 5.179, 7.356], [7.23, 2.06, 11.073], [5.866, 0.78, 7.245], [6.471, 6.645, 22.416], [5.58, 10.594, 15.506], [4.722, 7.758, 22.125], [6.61, 7.665, 18.631], [6.47, 5.272, 23.888], [4.701, 5.102, 19.809], [1.224, 3.981, 23.516], [10.046, 6.335, 20.222], [2.973, 5.272, 23.887], [8.163, 2.211, 15.051], [8.223, 9.231, 23.512], [10.013, 7.436, 18.464], [1.225, 10.486, 21.929], [1.544, 0.43, 17.842], [8.231, 4.952, 19.829], [7.652, 0.884, 17.781], [2.971, 6.645, 22.413], [2.972, 10.522, 23.888], [9.972, 1.398, 22.412], [9.972, 5.274, 23.889], [2.973, 2.831, 23.943], [6.473, 8.081, 23.941], [1.298, 10.376, 19.808], [1.224, 5.236, 21.932], [8.534, 7.916, 15.614], [2.476, 7.836, 16.723], [3.147, 5.073, 16.129], [9.789, 3.807, 20.034], [4.789, 6.636, 18.43], [8.221, 5.236, 21.933], [8.223, 3.981, 23.516], [9.985, 0.756, 20.183], [9.972, 2.833, 23.94], [2.972, 8.081, 23.938], [4.722, 2.51, 22.125], [9.972, 8.084, 23.94], [8.269, 9.921, 14.973], [1.224, 3.412, 18.277], [7.092, 8.504, 16.85], [8.221, 10.486, 21.928], [6.347, 9.251, 19.826], [1.372, 3.91, 14.171], [4.45, 9.124, 17.921], [3.031, 3.88, 20.035], [8.222, 7.76, 22.124], [8.702, 8.753, 19.22], [6.515, 1.266, 20.22], [2.898, 2.482, 18.495], [3.142, 9.202, 20.118], [6.435, 3.89, 19.946], [6.307, 2.551, 18.446], [6.472, 1.395, 22.415], [6.483, 6.4, 20.328], [3.028, 6.4, 20.322], [9.972, 10.524, 23.882], [1.224, 9.231, 23.512], [4.722, 10.483, 21.931], [1.224, 2.512, 22.125], [8.149, 10.511, 19.766], [1.073, 4.698, 19.817], [4.723, 5.234, 21.93], [6.473, 2.831, 23.941], [6.473, 10.522, 23.887], [4.723, 9.229, 23.514], [1.032, 8.537, 19.159], [8.222, 2.512, 22.124], [2.972, 1.395, 22.416], [2.963, 7.7, 18.819], [1.222, 7.761, 22.123], [4.722, 10.405, 19.795], [9.971, 6.646, 22.416], [4.723, 3.98, 23.514], [9.65, 2.03, 9.828], [7.581, 4.291, 15.822], [1.4, 6.119, 18.28], [10.013, 9.182, 16.883], [0.898, 10.227, 16.092], [0.547, 9.033, 14.47], [7.36, 0.706, 15.867], [10.179, 2.835, 14.257], [6.072, 2.685, 16.254], [2.856, 1.205, 20.2], [4.328, 9.284, 16.031], [7.67, 6.106, 15.972], [5.865, 4.812, 14.779], [4.73, 1.265, 18.358], [3.577, 5.471, 13.183], [9.621, 2.387, 12.452], [4.316, 3.532, 15.847], [4.644, 3.833, 18.054], [3.164, 2.294, 16.47], [8.668, 4.157, 10.748], [1.644, 6.234, 16.261], [5.234, 6.484, 13.663], [4.655, 7.767, 15.058], [10.222, 6.757, 16.462], [9.27, 4.415, 14.964], [8.261, 10.453, 11.657], [0.27, 1.27, 15.33]]}, "run_times": ["melt and quench of 2 cells with the learned potential PET-MAD, 64 runs (171 atoms): 2,475 to 5,397 s each on 4 vCPUs (AMD EPYC, Intel Xeon).", "r²SCAN relaxation, 128 runs (171 atoms): 139 to 2,448 s each on 16 vCPUs (AMD EPYC, Intel Xeon).", "HSE06 single point, 4 runs (171 atoms): 484 to 1,053 s each on 16 vCPUs (AMD EPYC, Intel Xeon)."]}